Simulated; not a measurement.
{"material": "LaAl₀.₂₅In₀.₇₅O₃/YInO₃ on Ba₀.₅Sr₀.₅TiO₃(001)", "family": "junctions of perovskite oxides", "design": {"substrate": "Ba0.5Sr0.5TiO3", "face": "001", "first": "LaAl0.25In0.75O3", "second": "YInO3"}, "junction": "LaAl₀.₂₅In₀.₇₅O₃/YInO₃ on Ba₀.₅Sr₀.₅TiO₃(001)", "structure": "perovskite", "substrate": "Ba₀.₅Sr₀.₅TiO₃", "face": "(001)", "method": {"program": "dft", "version": "0.2.0 for most permittivities and relaxations of superlattices", "settings": "PAW at 520 eV. Each layer is relaxed in r²SCAN as a strained bulk crystal. Its band edges are those of a dielectric-dependent hybrid, which is PBE0 with its share of exact exchange set once to the inverse of the layer's electronic permittivity in r²SCAN. r²SCAN adds the shifts from a finer k-mesh and from spin–orbit coupling. The potentials at the atoms of an r²SCAN superlattice line up the two layers, whose middles are held while the interfaces relax, and the barriers are the mean of its two interfaces'."}, "check_against_measurements": {"summary": "The barrier for holes was compared with five measured junctions (Schafranek et al., 2011; Treske et al., 2015; Baniecki et al., 2017; Kim et al., 2019; Hoffmann et al., 2026), which are too few for a verdict. Two of the five are photoemission values that their authors think 0.3 and 0.4 eV too small, and two more junctions were left out since laboratories disagree. Its mean error was 0.58 eV in a value, more than the measured values' mean size of 0.34 eV, and 0.43 eV in a change between two junctions, which beats predicting no change (0.73 eV) only through one of the five. Two barriers calculated as 1.1 eV were measured as 0.16 and 0.30 eV, and one calculated as −0.54 eV as 0.15 eV. HSE06, which hadn't been chosen beforehand, did better on the same five, with 0.37 eV in a value and 0.16 eV in a change. The barrier for electrons did worse than predicting no change, with a mean error of 1.2 eV on six junctions, whose values were derived from valence offsets and gaps, or from tunnelling fits that their authors call underestimates (Kim et al., 2017 and 2019; Cho et al., 2021). Alloys and the gaps are unchecked.", "properties": {"barrier for holes": {"bar": "missed, with too few cases, an error in a change of 0.43 eV, against a bar of 0.35 and 0.73 for predicting no change, and an error in a value of 0.58 eV, against a bar of 0.17", "least_change_taken_as_resolved": "0.75 eV"}}, "failed": {"barrier for electrons": "an error in a change of 0.83 eV, against a bar of 0.13 and 0.27 for predicting no change"}}, "warnings": "An alloy is one small ordered cell, the interfaces are undoped, and the atoms don't vibrate. Whether a layer could be grown, or would relax its strain, separate or take another structure, is untested. Each bulk layer keeps a centre of inversion, so a ferroelectric is calculated unpolarised. The superlattice's free planes can polarise. In five junctions with a titanate, barring their moves in the plane changed the r²SCAN line-up by up to 0.05 eV. Relaxed in the DFT code's r²SCAN, eleven alloys' lattice constants lay from 0.1% below to 0.8% above the interpolated ones, so an alloy's strains can be out by that much. Two B cations in equal amounts are in rock-salt order, whose gap may be far from a random alloy's. The layers share an AO plane at one interface and a BO₂ plane at the other, and the barriers are the mean of the two. Those planes leave no charge even where the cations' valences differ, so any electron gas is left out.", "definitions": "The barrier for electrons is the second layer's conduction edge less the first's, and that for holes is the first's valence edge less the second's. Of the four methods, the last is the result, and the only one that the check against measurements speaks of. The substrate only sets the lattice in the plane. Strain is positive under tension, against a lattice that in an alloy is interpolated linearly between calculated ones.", "barriers_from_the_first_layer_into_the_second_eV": {"r²SCAN": {"electrons": -0.643, "holes": 0.076}, "HSE06": {"electrons": -0.654, "holes": 0.078}, "dielectric-dependent hybrid": {"electrons": -0.626, "holes": 0.143}, "that hybrid with spin–orbit coupling": {"electrons": -0.628, "holes": 0.146}}, "calculated_alignment": "staggered (type II)", "layers": [{"material": "LaAl₀.₂₅In₀.₇₅O₃", "is_an_ordered_model_of_an_alloy": true, "strains_along_the_cell_vectors_in_the_plane_percent": [-2.34, -2.34], "principal_strains_in_the_plane_percent": [-2.34, -2.34], "strain_along_the_growth_percent": 3.37, "mean_bonds_A": {"In–O": 2.142, "Al–O": 1.946}, "mean_B_O_B_angles_degrees": {"in the plane": 147.4, "across the plane": 151.1}, "electronic_permittivity_r2scan": 4.41, "share_of_exact_exchange": 0.227, "orbitals_of_the_edges_r2scan": {"valence": {"O 2p": 0.912, "In 4d": 0.068, "La 5d": 0.01, "La 4f": 0.007}, "conduction": {"O 2s": 0.257, "O 2p": 0.15, "In 5s": 0.309, "Al 3s": 0.024, "La 5s": 0.023, "La 6s": 0.208, "La 5d": 0.005, "La 4f": 0.022}}, "gap_eV": {"r²SCAN": 3.966, "HSE06": 4.834, "dielectric-dependent hybrid": 5.355, "that hybrid with spin–orbit coupling": 5.354}, "structure_before_relaxing_A": {"symbols": ["O", "O", "O", "O", "O", "O", "O", "O", "O", "O", "O", "O", "In", "In", "In", "Al", "La", "La", "La", "La"], "cell": [[5.586, 0.0, 0.0], [0.0, 5.586, 0.0], [0.0, 0.0, 8.204874]], "positions": [[1.25685, 1.53615, -0.205129], [4.04985, 1.25685, 0.205129], [1.53615, 4.32915, -0.205129], [4.32915, 4.04985, 0.205129], [0.27929, 0.0, 2.051218], [2.51371, 2.793, 2.051218], [1.25685, 1.53615, 4.307566], [4.04985, 1.25685, 3.897307], [1.53615, 4.32915, 4.307566], [4.32915, 4.04985, 3.897307], [-0.27929, 0.0, 6.153655], [3.07229, 2.793, 6.153655], [0.0, 0.0, 0.0], [2.793, 2.793, 0.0], [0.0, 0.0, 4.102437], [2.793, 2.793, 4.102437], [2.793, 0.0, 2.051218], [0.0, 2.793, 2.051218], [2.793, 0.0, 6.153655], [0.0, 2.793, 6.153655]]}, "structure_after_relaxing_A": {"symbols": ["O", "O", "O", "O", "O", "O", "O", "O", "O", "O", "O", "O", "In", "In", "In", "Al", "La", "La", "La", "La"], "cell": [[5.586, 0.0, 0.0], [0.0, 5.586, 0.0], [0.059127, -0.016143, 8.361368]], "positions": [[1.147452, 1.692156, 7.841749], [3.873587, 1.089618, 0.498625], [1.77154, 4.480239, 7.862744], [4.497675, 3.877701, 0.519619], [0.533625, 0.134743, 2.112281], [2.289874, 2.925094, 2.245368], [1.321293, 1.670924, 4.562831], [3.917471, 1.261438, 3.787447], [1.727656, 4.308419, 4.573922], [4.323834, 3.898933, 3.798538], [5.111501, -0.150886, 6.249087], [3.355253, 2.644763, 6.116001], [-0.0, -0.0, 0.0], [2.793, 2.793, 0.0], [0.029563, -0.008072, 4.180684], [2.822563, 2.784928, 4.180684], [2.872835, -0.234253, 2.181554], [-0.052403, 2.585055, 2.176448], [2.772291, 0.21811, 6.179814], [0.11153, 2.984801, 6.18492]]}}, {"material": "YInO₃", "is_an_ordered_model_of_an_alloy": false, "strains_along_the_cell_vectors_in_the_plane_percent": [-1.59, -1.59], "principal_strains_in_the_plane_percent": [-1.59, -1.59], "strain_along_the_growth_percent": 2.86, "mean_bonds_A": {"In–O": 2.161}, "mean_B_O_B_angles_degrees": {"in the plane": 137.3, "across the plane": 134.0}, "electronic_permittivity_r2scan": 4.2, "share_of_exact_exchange": 0.238, "orbitals_of_the_edges_r2scan": {"valence": {"O 2p": 0.937, "In 4d": 0.059}, "conduction": {"O 2s": 0.272, "O 2p": 0.131, "In 5s": 0.338, "Y 4s": 0.011, "Y 5s": 0.248}}, "gap_eV": {"r²SCAN": 3.399, "HSE06": 4.259, "dielectric-dependent hybrid": 4.872, "that hybrid with spin–orbit coupling": 4.871}, "structure_before_relaxing_A": {"symbols": ["O", "O", "O", "O", "O", "O", "O", "O", "O", "O", "O", "O", "In", "In", "In", "In", "Y", "Y", "Y", "Y"], "cell": [[5.586, 0.0, 0.0], [0.0, 5.586, 0.0], [0.0, 0.0, 8.104349]], "positions": [[1.25685, 1.53615, -0.202611], [4.04985, 1.25685, 0.202611], [1.53615, 4.32915, -0.202611], [4.32915, 4.04985, 0.202611], [0.279297, 0.0, 2.026087], [2.513703, 2.793, 2.026087], [1.25685, 1.53615, 4.254785], [4.04985, 1.25685, 3.849564], [1.53615, 4.32915, 4.254785], [4.32915, 4.04985, 3.849564], [-0.279297, 0.0, 6.078262], [3.072297, 2.793, 6.078262], [0.0, 0.0, 0.0], [2.793, 2.793, 0.0], [0.0, 0.0, 4.052175], [2.793, 2.793, 4.052175], [2.793, 0.0, 2.026087], [0.0, 2.793, 2.026087], [2.793, 0.0, 6.078262], [0.0, 2.793, 6.078262]]}, "structure_after_relaxing_A": {"symbols": ["O", "O", "O", "O", "O", "O", "O", "O", "O", "O", "O", "O", "In", "In", "In", "In", "Y", "Y", "Y", "Y"], "cell": [[5.586, 0.0, 0.0], [0.0, 5.586, 0.0], [0.0, 0.0, 8.256443]], "positions": [[1.084603, 1.702861, 7.620559], [3.877603, 1.090139, 0.635884], [1.708397, 4.495861, 7.620559], [4.501397, 3.883139, 0.635884], [0.793806, 0.372671, 2.064111], [1.999194, 3.165671, 2.064111], [1.084603, 1.702861, 4.764106], [3.877603, 1.090139, 3.492338], [1.708397, 4.495861, 4.764106], [4.501397, 3.883139, 3.492338], [4.792194, -0.372671, 6.192332], [3.586806, 2.420329, 6.192332], [0.0, 0.0, -0.0], [2.793, 2.793, -0.0], [0.0, 0.0, 4.128222], [2.793, 2.793, 4.128222], [2.918946, -0.326556, 2.064111], [-0.125946, 2.466444, 2.064111], [2.667054, 0.326556, 6.192332], [0.125946, 3.119556, 6.192332]]}}], "superlattice": {"thicknesses_A": {"LaAl₀.₂₅In₀.₇₅O₃": 23.0, "YInO₃": 26.8}, "atoms_held": [1, 3, 6, 8, 11, 14, 17, 20, 23, 26, 29, 31, 34, 36, 39, 42, 45, 48, 51, 53, 56, 59, 63, 66, 70, 73, 76, 79, 82, 85, 89, 92, 95, 98, 102, 105, 108, 111, 115, 118], "structure_before_relaxing_A": {"symbols": ["O", "O", "O", "O", "O", "O", "O", "O", "O", "O", "O", "O", "O", "O", "O", "O", "O", "O", "O", "O", "O", "O", "O", "O", "O", "O", "O", "O", "O", "O", "O", "O", "O", "In", "In", "In", "In", "In", "In", "In", "In", "Al", "Al", "Al", "La", "La", "La", "La", "La", "La", "La", "La", "La", "La", "La", "O", "O", "O", "O", "O", "O", "O", "O", "O", "O", "O", "O", "O", "O", "O", "O", "O", "O", "O", "O", "O", "O", "O", "O", "O", "O", "O", "O", "O", "O", "O", "O", "O", "O", "O", "O", "O", "O", "O", "In", "In", "In", "In", "In", "In", "In", "In", "In", "In", "In", "In", "In", "Y", "Y", "Y", "Y", "Y", "Y", "Y", "Y", "Y", "Y", "Y", "Y", "Y"], "cell": [[5.586, 0.0, 0.0], [0.0, 5.586, 0.0], [0.162599, -0.044393, 49.827202]], "positions": [[1.250924, 1.663906, 49.307583], [1.147452, 1.692156, 7.841749], [1.206579, 1.676013, 16.203117], [3.932714, 1.073475, 8.859993], [3.991841, 1.057332, 17.221361], [1.875012, 4.451989, 49.328578], [1.77154, 4.480239, 7.862744], [1.830667, 4.464096, 16.224112], [4.556802, 3.861558, 8.880987], [4.615929, 3.845415, 17.242355], [0.533625, 0.134743, 2.112281], [0.592752, 0.1186, 10.473649], [0.651879, 0.102457, 18.835017], [2.289874, 2.925094, 2.245368], [2.349001, 2.908951, 10.606736], [2.408128, 2.892808, 18.968104], [1.321293, 1.670924, 4.562831], [1.38042, 1.654781, 12.924199], [1.439547, 1.638638, 21.285567], [3.917471, 1.261438, 3.787447], [3.976598, 1.245295, 12.148815], [4.035725, 1.229152, 20.510183], [1.727656, 4.308419, 4.573922], [1.786783, 4.292276, 12.93529], [1.84591, 4.276133, 21.296658], [4.323834, 3.898933, 3.798538], [4.382961, 3.88279, 12.159906], [4.442088, 3.866647, 20.521274], [5.111501, 5.435114, 6.249087], [5.170628, 5.418971, 14.610455], [3.355253, 2.644763, 6.116001], [3.41438, 2.62862, 14.477369], [3.473507, 2.612477, 22.838737], [0.0, 0.0, -0.0], [0.059127, 5.569857, 8.361368], [0.118254, 5.553714, 16.722736], [2.852127, 2.776857, 8.361368], [2.911254, 2.760714, 16.722736], [0.029563, 5.577928, 4.180684], [0.08869, 5.561785, 12.542052], [0.147817, 5.545642, 20.90342], [2.822563, 2.784928, 4.180684], [2.88169, 2.768785, 12.542052], [2.940817, 2.752642, 20.90342], [2.872835, 5.351747, 2.181554], [2.931962, 5.335604, 10.542922], [2.991089, 5.319461, 18.90429], [5.533597, 2.585055, 2.176448], [5.592724, 2.568912, 10.537816], [0.065851, 2.552769, 18.899184], [2.772291, 0.21811, 6.179814], [2.831418, 0.201967, 14.541182], [0.11153, 2.984801, 6.18492], [0.170657, 2.968658, 14.546288], [0.229784, 2.952515, 22.907656], [1.247202, 1.658468, 24.421989], [1.247202, 1.658468, 32.678432], [1.247202, 1.658468, 40.934875], [4.040202, 1.045746, 25.693757], [4.040202, 1.045746, 33.9502], [4.040202, 1.045746, 42.206643], [3.877603, 1.090139, 0.635884], [1.870996, 4.451468, 24.421989], [1.870996, 4.451468, 32.678432], [1.870996, 4.451468, 40.934875], [4.663996, 3.838746, 25.693757], [4.663996, 3.838746, 33.9502], [4.663996, 3.838746, 42.206643], [4.501397, 3.883139, 0.635884], [0.956405, 0.328278, 27.121984], [0.956405, 0.328278, 35.378427], [0.956405, 0.328278, 43.63487], [2.161793, 3.121278, 27.121984], [2.161793, 3.121278, 35.378427], [2.161793, 3.121278, 43.63487], [1.247202, 1.658468, 29.821979], [1.247202, 1.658468, 38.078422], [1.247202, 1.658468, 46.334865], [4.040202, 1.045746, 28.550211], [4.040202, 1.045746, 36.806654], [4.040202, 1.045746, 45.063097], [1.870996, 4.451468, 29.821979], [1.870996, 4.451468, 38.078422], [1.870996, 4.451468, 46.334865], [4.663996, 3.838746, 28.550211], [4.663996, 3.838746, 36.806654], [4.663996, 3.838746, 45.063097], [4.954793, 5.168936, 22.993762], [4.954793, 5.168936, 31.250205], [4.954793, 5.168936, 39.506648], [4.954793, 5.168936, 47.763091], [3.749405, 2.375936, 31.250205], [3.749405, 2.375936, 39.506648], [3.749405, 2.375936, 47.763091], [0.162599, 5.541607, 25.057873], [0.162599, 5.541607, 33.314316], [0.162599, 5.541607, 41.570759], [2.955599, 2.748607, 25.057873], [2.955599, 2.748607, 33.314316], [2.955599, 2.748607, 41.570759], [2.793, 2.793, -0.0], [0.162599, 5.541607, 29.186095], [0.162599, 5.541607, 37.442538], [0.162599, 5.541607, 45.698981], [2.955599, 2.748607, 29.186095], [2.955599, 2.748607, 37.442538], [2.955599, 2.748607, 45.698981], [3.081545, 5.215051, 27.121984], [3.081545, 5.215051, 35.378427], [3.081545, 5.215051, 43.63487], [5.622653, 2.422051, 27.121984], [5.622653, 2.422051, 35.378427], [5.622653, 2.422051, 43.63487], [2.829653, 0.282163, 22.993762], [2.829653, 0.282163, 31.250205], [2.829653, 0.282163, 39.506648], [2.829653, 0.282163, 47.763091], [0.288545, 3.075163, 31.250205], [0.288545, 3.075163, 39.506648], [0.288545, 3.075163, 47.763091]]}, "structure_after_relaxing_A": {"symbols": ["O", "O", "O", "O", "O", "O", "O", "O", "O", "O", "O", "O", "O", "O", "O", "O", "O", "O", "O", "O", "O", "O", "O", "O", "O", "O", "O", "O", "O", "O", "O", "O", "O", "In", "In", "In", "In", "In", "In", "In", "In", "Al", "Al", "Al", "La", "La", "La", "La", "La", "La", "La", "La", "La", "La", "La", "O", "O", "O", "O", "O", "O", "O", "O", "O", "O", "O", "O", "O", "O", "O", "O", "O", "O", "O", "O", "O", "O", "O", "O", "O", "O", "O", "O", "O", "O", "O", "O", "O", "O", "O", "O", "O", "O", "O", "In", "In", "In", "In", "In", "In", "In", "In", "In", "In", "In", "In", "In", "Y", "Y", "Y", "Y", "Y", "Y", "Y", "Y", "Y", "Y", "Y", "Y", "Y"], "cell": [[5.586, 0.0, 0.0], [0.0, 5.586, 0.0], [0.162599, -0.044393, 49.827202]], "positions": [[1.251604, 1.663109, 49.258981], [1.147452, 1.692156, 7.841749], [1.200225, 1.674098, 16.217688], [3.932714, 1.073475, 8.859993], [3.984206, 1.05202, 17.229372], [1.841508, 4.434257, 49.25087], [1.77154, 4.480239, 7.862744], [1.821711, 4.456109, 16.218031], [4.556802, 3.861558, 8.880987], [4.613341, 3.838029, 17.240551], [0.523589, 0.14146, 2.086541], [0.592752, 0.1186, 10.473649], [0.644658, 0.092462, 18.859951], [2.299739, 2.927596, 2.238897], [2.349001, 2.908951, 10.606736], [2.40528, 2.905625, 18.999242], [1.326172, 1.662523, 4.555443], [1.38042, 1.654781, 12.924199], [1.446267, 1.636661, 21.305342], [3.917965, 1.253917, 3.801084], [3.976598, 1.245295, 12.148815], [4.015735, 1.200221, 20.513839], [1.727746, 4.300472, 4.569387], [1.786783, 4.292276, 12.93529], [1.911356, 4.343458, 21.360989], [4.33224, 3.887751, 3.814253], [4.382961, 3.88279, 12.159906], [4.486526, 3.827669, 20.528772], [5.115278, 5.431459, 6.246015], [5.170628, 5.418971, 14.610455], [3.352917, 2.641577, 6.119972], [3.41438, 2.62862, 14.477369], [3.508344, 2.497224, 22.814201], [-0.056955, 0.016414, -0.061326], [0.059127, 5.569857, 8.361368], [0.114974, 5.547525, 16.734492], [2.852127, 2.776857, 8.361368], [2.908081, 2.758666, 16.72818], [0.031328, 5.570274, 4.171546], [0.08869, 5.561785, 12.542052], [0.133282, 5.549632, 20.948978], [2.829383, 2.778495, 4.188279], [2.88169, 2.768785, 12.542052], [2.958007, 2.756944, 20.929619], [2.858841, 5.348804, 2.207235], [2.931962, 5.335604, 10.542922], [2.984509, 5.31151, 18.927013], [5.550249, 2.576682, 2.190491], [5.592724, 2.568912, 10.537816], [0.063325, 2.533738, 18.892818], [2.775775, 0.212927, 6.18303], [2.831418, 0.201967, 14.541182], [0.111141, 2.980707, 6.183522], [0.170657, 2.968658, 14.546288], [0.222052, 2.989446, 22.882746], [1.353146, 1.596258, 24.359555], [1.247202, 1.658468, 32.678432], [1.246883, 1.657384, 40.936197], [4.144161, 1.113593, 25.664941], [4.040202, 1.045746, 33.9502], [4.041807, 1.043639, 42.196903], [3.795508, 1.028728, 0.499373], [1.991735, 4.526798, 24.404782], [1.870996, 4.451468, 32.678432], [1.87018, 4.447942, 40.932932], [4.723528, 3.832716, 25.599984], [4.663996, 3.838746, 33.9502], [4.662686, 3.838502, 42.199765], [4.535908, 3.851546, 0.550818], [0.995051, 0.351615, 27.119469], [0.956405, 0.328278, 35.378427], [0.969009, 0.329758, 43.63982], [2.172558, 3.148396, 27.069134], [2.161793, 3.121278, 35.378427], [2.157459, 3.123789, 43.646134], [1.243887, 1.668986, 29.806013], [1.247202, 1.658468, 38.078422], [1.27043, 1.630783, 46.39008], [4.045616, 1.06946, 28.506946], [4.040202, 1.045746, 36.806654], [4.066475, 1.062793, 45.039936], [1.841724, 4.439316, 29.836326], [1.870996, 4.451468, 38.078422], [1.863147, 4.430723, 46.388325], [4.633089, 3.884692, 28.47694], [4.663996, 3.838746, 36.806654], [4.655118, 3.84998, 45.044184], [5.042052, 5.381353, 22.987282], [4.947427, 5.172893, 31.237767], [4.954793, 5.168936, 39.506648], [4.945817, 5.157074, 47.733617], [3.747121, 2.38163, 31.22927], [3.749405, 2.375936, 39.506648], [3.755928, 2.371466, 47.755006], [0.249607, 5.536762, 25.063211], [0.162599, 5.541607, 33.314316], [0.167415, 5.539697, 41.572389], [2.968935, 2.761808, 25.002271], [2.955599, 2.748607, 33.314316], [2.951869, 2.747406, 41.574739], [2.823478, 2.806732, -0.005721], [0.16016, 5.552596, 29.168568], [0.162599, 5.541607, 37.442538], [0.175091, 5.534749, 45.697622], [2.949456, 2.767846, 29.151264], [2.955599, 2.748607, 37.442538], [2.957767, 2.743452, 45.70894], [3.118186, 5.241198, 27.03264], [3.081545, 5.215051, 35.378427], [3.098332, 5.212772, 43.635284], [5.620036, 2.433648, 27.101875], [5.622653, 2.422051, 35.378427], [5.614091, 2.419053, 43.629439], [2.856323, 0.290523, 22.819413], [2.823297, 0.286476, 31.238129], [2.829653, 0.282163, 39.506648], [2.823408, 0.283785, 47.817719], [0.293315, 3.079385, 31.251335], [0.288545, 3.075163, 39.506648], [0.298124, 3.069712, 47.794634]]}}, "run_times": ["r²SCAN relaxation of a strained layer in the DFT code, 4 runs (20 atoms): 78 to 119 s each on 16 vCPUs (Intel Xeon).", "r²SCAN bands and permittivity of a strained layer in the DFT code, 2 runs (20 atoms): 97 to 164 s each on 16 vCPUs (Intel Xeon).", "r²SCAN, HSE06, dielectric-dependent hybrid and spin–orbit levels of a strained layer in the DFT code, 2 runs (20 atoms): 161 to 234 s each on 16 vCPUs (Intel Xeon).", "r²SCAN relaxation of the superlattice (120 atoms): 380 s on 16 vCPUs (Intel Xeon)."]}